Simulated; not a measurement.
{"formula": "BaAgScS3", "space_group": "Pnma", "property": "orbital make-up of the electronic states", "method": {"name": "r²SCAN, with Löwdin's projections of the states", "program": "our DFT code", "known_error": "In our tests on 61 crystals, our DFT code and VASP agreed within 0.05 eV on a centre and 1 point on a share nine times in ten, but another choice of orbitals often changes a share by 10 to 60% of itself, and typically moves a centre by 0.1 eV, or by 0.3 for an early metal's d and 0.7 for a metal's p."}, "notes": ["Our DFT code projects the states on free atoms' orbitals, made orthogonal by Löwdin's method, and our own script averages over energy, so counts and shares are approximate.", "A shell's centre is the mean energy of the middle 80% of its filled states, over all its element's atoms, and its marks are the means around their 10% and 90% points. Its count includes its share of the bonds, so a formally empty shell has one too.", "Energies are from the valence-band top, and states are counted down to −12 eV, or −17 for Ba 5p, Sc 3d and S 3p. A shell may have gaps between its marks, so its centre is a mean and needn't be a level. Weight in a distant band can pull a mark far out, and the centre too.", "The shares of the highest filled and the lowest empty state are means over any states that are degenerate with them. Those within 0.3 eV can differ, since a flatter band nearby can outweigh that state.", "The rest of the states lies in shells that aren't named, such as most elements' outer s, or in no orbital, as between the atoms. Most metals' empty p shells aren't projected on, so their neighbours' counts and shares take in part of that weight.", "The empty d shell of Ba is projected on for the shares, and not for the counts.", "The d shells of Ba and Sc are wide enough to take in part of the neighbours' states, so their weight in the filled states can be too high.", "These states are calculated without spin–orbit coupling, which would split Ba 5p.", "The remaining notes are on the crystal's structure and ground state.", "r²SCAN puts Cu's and Ag's filled d levels too high, so such a compound's gap is typically 0.6 to 1.1 eV too narrow, and can close."], "structure": {"cell": {"a": 13.721, "b": 4.006, "c": 10.132}, "sites": [["Ag", "4c", 0.0047, 0.25, 0.0959], ["Ba", "4c", 0.2651, 0.25, 0.5464], ["Sc", "4c", 0.4837, 0.25, 0.838], ["S", "4c", 0.1073, 0.25, 0.8612], ["S", "4c", 0.136, 0.25, 0.2666], ["S", "4c", 0.4097, 0.25, 0.0684]], "relaxed_in": "r²SCAN", "starting_structure": "a calculated one from the Open Quantum Materials Database"}, "values": {"filled_shells": {"Ag 4d": {"electrons_per_atom": 9.8, "centre_eV": -4.03, "lower_mark_eV": -5.1, "upper_mark_eV": -1.7}, "Ba 5p": {"electrons_per_atom": 6.0, "centre_eV": -12.86, "lower_mark_eV": -13.6, "upper_mark_eV": -11.9}, "Sc 3d": {"electrons_per_atom": 1.6, "centre_eV": null, "lower_mark_eV": null, "upper_mark_eV": -1.4}, "S 3p": {"electrons_per_atom": 5.0, "centre_eV": -2.58, "lower_mark_eV": -4.5, "upper_mark_eV": -1.0}}, "shares_within_0.3_eV_of_the_valence_band_top_percent": {"S 3p": 70, "Ag 4d": 22, "Sc 3d": 3, "Ba 5d": 3, "the rest": 2}, "shares_within_0.3_eV_of_the_conduction_band_bottom_percent": {"Sc 3d": 62, "Ba 5d": 23, "S 3p": 6, "Ag 4d": 1, "the rest": 8}, "shares_of_the_highest_filled_state_percent": {"S 3p": 77, "Ag 4d": 20, "Ba 5d": 2, "Sc 3d": 1, "the rest": 1}, "shares_of_the_lowest_empty_state_percent": {"Sc 3d": 56, "Ba 5d": 29, "S 3p": 5, "Ag 4d": 2, "the rest": 8}}, "ground_state": {"method": "r²SCAN", "program": "our DFT code", "energy_above_hull_meV_per_atom": 22, "magnetic_order": "none"}, "notes_on_the_results": {"notes": ["Part of Sc 3d lies far down, among the s bands, which pull its lower mark down to −9.2 eV, and can pull its centre too, which comes out at −3.02 eV, so neither is given as a value.", "The highest energy at which Ba 5p holds most of the states is −12.49 eV, with no empty range between that and the next filled states."]}, "run_times": {"this_property": ["Our DFT code, r²SCAN single point with density of states, 2 runs (24 atoms, 54 k-points, 336-point k-mesh for the density of states): 60 to 75 s each on 16 vCPUs (AMD EPYC).", "Of these, the runs added for the analysis of the shells (methods run: r²SCAN) used 20 vCPU-minutes.", "Of these, the runs added for the analysis of the band edges (methods run: r²SCAN) used 16 vCPU-minutes.", "A calculation may also rest on runs that weren't added for it."]}}